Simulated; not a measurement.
{"material": "amorphous Mg₀.₆P₀.₄O₁.₆ on GaN", "family": "amorphous insulators on GaN and silicon carbide", "design": {"channel": "GaN", "host": "Mg", "guest": "P", "share": 0.4, "nitrogen": 0}, "what": "one periodic stack of amorphous Mg₀.₆P₀.₄O₁.₆ and GaN(0001), with two interfaces", "formula": "Ga120Mg30H18N120O89P20", "method": "Quenched from the melt with the learned potential PET-MAD, and partly relaxed in r²SCAN with the channel's inner planes held. The barriers use this stack's line-up, HSE06 edges for the channel, and dielectric-dependent PBE0 edges for the vibrating glass. The channel is two mirrored halves, whose backs are capped with hydrogen and face each other across a gap.", "check_against_measurements": {"summary": "Barriers for holes were compared with 18 photoemission values from three groups, mostly of simple oxides on GaN. A change of insulator within one group's values was 0.63 eV off, against 1.03 eV for predicting no change, but among the metal oxides alone it was hardly better than predicting no change. Barriers for electrons failed the same check (1.6 eV off, no better than no change), and oxynitrides, the interface's own dipole and the other properties are unchecked.", "properties": {"barrier for holes": {"bar": "missed, with an error in a change of 0.63 eV, where 0.5 was allowed and predicting no change gives 1.03", "least_change_taken_as_resolved": "0.65 eV"}}, "failed": {"barrier for electrons": "an error in a change of 1.63 eV, against a bar of 0.50 and 1.60 for predicting no change"}}, "known_limit": "Against 12 measured cases on GaN and SiC, ten of this method's conduction edges were within about 0.8 eV, as often high as low. MgO's was about 3 eV too low, and that of an oxide of Al and Ti 1.5 eV too high. So a change in the barrier for electrons between insulators was no better than predicting none.", "caveats": ["By our own rule, a cell is partly crystallised if its cations' strongest Bragg peak is over half a perfect crystal's. Glassy ones have 0.15 to 0.4 of it, and some lie between.", "The hybrid's gaps of these glasses can miss those of real films by about 2 eV either way. Silica's is 9.9 eV against a measured 8.9 (Afanas'ev and Stesmans, 2000), and MgO's barriers on GaN are 2.3 eV for holes and 0.1 for electrons, against a measured 1.2 and 2.8 (Supardan and colleagues, 2019)."], "why_null": "On GaN, this method put the conduction edge about 3 eV too low for MgO, and 1.5 eV too high for an oxide of Al and Ti, so it gives no barrier for electrons for insulators like those.", "against_photoemission": "This very pair wasn't compared. In the check's MgO on GaN, the insulator's conduction edge over the channel's valence edge is 2.91 eV below one group's measured value, and the barrier for holes is 1.12 eV above one group's measured value. This design may miss by another amount.", "quench_ps": 14.1, "partly_crystallised": false, "strongest_bragg_peak_of_the_cations": 0.194, "barriers_ev": {"electrons": null, "holes": 1.652}, "r2scan_gap_at_one_k_point_ev": 1.914, "largest_force_left_ev_angstrom": 0.088, "structure_from_learned_potential": {"lattice_angstrom": [[9.567, 5.524, 0.0], [-9.567, 5.524, 0.0], [0.0, 0.0, 48.292]], "sites_fractional": [["Ga", 0.0013, 0.5043, 0.58], ["Ga", 0.1654, 0.8368, 0.5788], ["Ga", 0.0011, 0.0063, 0.5801], ["Ga", 0.1683, 0.3441, 0.581], ["Ga", 0.3344, 0.6701, 0.5795], ["Ga", 0.3366, 0.1704, 0.5783], ["Ga", 0.4996, 0.5024, 0.5814], ["Ga", 0.6663, 0.8338, 0.5814], ["Ga", 0.4971, 0.0037, 0.5774], ["Ga", 0.6693, 0.3388, 0.5844], ["Ga", 0.8297, 0.6705, 0.5828], ["Ga", 0.8345, 0.1709, 0.5789], ["N", 0.1678, 0.6726, 0.567], ["N", 0.3307, 0.0023, 0.5659], ["N", 0.1697, 0.1753, 0.5685], ["N", 0.3345, 0.5043, 0.5669], ["N", 0.4999, 0.8374, 0.5675], ["N", 0.5027, 0.336, 0.5679], ["N", 0.6652, 0.6684, 0.5673], ["N", 0.8332, 0.0019, 0.5678], ["N", 0.6663, 0.1692, 0.5679], ["N", 0.8353, 0.5061, 0.5687], ["N", 0.9993, 0.8382, 0.5683], ["N", 0.0009, 0.3375, 0.5668], ["Ga", 0.1668, 0.6671, 0.5267], ["Ga", 0.3327, 0.0, 0.5258], ["Ga", 0.167, 0.1683, 0.5272], ["Ga", 0.3341, 0.5003, 0.5269], ["Ga", 0.5003, 0.8331, 0.5269], ["Ga", 0.5018, 0.3347, 0.5275], ["Ga", 0.6666, 0.6665, 0.5275], ["Ga", 0.8327, 0.9995, 0.5271], ["Ga", 0.6671, 0.1683, 0.5272], ["Ga", 0.833, 0.5008, 0.528], ["Ga", 0.9987, 0.833, 0.5273], ["Ga", 0.0007, 0.3343, 0.5267], ["N", 0.0, 0.5, 0.514], ["N", 0.1667, 0.8333, 0.514], ["N", 0.0, 0.0, 0.514], ["N", 0.1667, 0.3333, 0.514], ["N", 0.3333, 0.6667, 0.514], ["N", 0.3333, 0.1667, 0.514], ["N", 0.5, 0.5, 0.514], ["N", 0.6667, 0.8333, 0.514], ["N", 0.5, 0.0, 0.514], ["N", 0.6667, 0.3333, 0.514], ["N", 0.8333, 0.6667, 0.514], ["N", 0.8333, 0.1667, 0.514], ["Ga", 0.0, 0.5, 0.4734], ["Ga", 0.1667, 0.8333, 0.4734], ["Ga", 0.0, 0.0, 0.4734], ["Ga", 0.1667, 0.3333, 0.4734], ["Ga", 0.3333, 0.6667, 0.4734], ["Ga", 0.3333, 0.1667, 0.4734], ["Ga", 0.5, 0.5, 0.4734], ["Ga", 0.6667, 0.8333, 0.4734], ["Ga", 0.5, 0.0, 0.4734], ["Ga", 0.6667, 0.3333, 0.4734], ["Ga", 0.8333, 0.6667, 0.4734], ["Ga", 0.8333, 0.1667, 0.4734], ["N", 0.1667, 0.6667, 0.4602], ["N", 0.3333, 1.0, 0.4602], ["N", 0.1667, 0.1667, 0.4602], ["N", 0.3333, 0.5, 0.4602], ["N", 0.5, 0.8333, 0.4602], ["N", 0.5, 0.3333, 0.4602], ["N", 0.6667, 0.6667, 0.4602], ["N", 0.8333, 1.0, 0.4602], ["N", 0.6667, 0.1667, 0.4602], ["N", 0.8333, 0.5, 0.4602], ["N", 0.0, 0.8333, 0.4602], ["N", 1.0, 0.3333, 0.4602], ["Ga", 0.1667, 0.6667, 0.4197], ["Ga", 0.3333, 1.0, 0.4197], ["Ga", 0.1667, 0.1667, 0.4197], ["Ga", 0.3333, 0.5, 0.4197], ["Ga", 0.5, 0.8333, 0.4197], ["Ga", 0.5, 0.3333, 0.4197], ["Ga", 0.6667, 0.6667, 0.4197], ["Ga", 0.8333, 1.0, 0.4197], ["Ga", 0.6667, 0.1667, 0.4197], ["Ga", 0.8333, 0.5, 0.4197], ["Ga", 0.0, 0.8333, 0.4197], ["Ga", 1.0, 0.3333, 0.4197], ["N", 0.0, 0.5, 0.4064], ["N", 0.1667, 0.8333, 0.4064], ["N", 0.0, 0.0, 0.4064], ["N", 0.1667, 0.3333, 0.4064], ["N", 0.3333, 0.6667, 0.4064], ["N", 0.3333, 0.1667, 0.4064], ["N", 0.5, 0.5, 0.4064], ["N", 0.6667, 0.8333, 0.4064], ["N", 0.5, 0.0, 0.4064], ["N", 0.6667, 0.3333, 0.4064], ["N", 0.8333, 0.6667, 0.4064], ["N", 0.8333, 0.1667, 0.4064], ["Ga", 0.0, 0.5, 0.3659], ["Ga", 0.1667, 0.8333, 0.3659], ["Ga", 0.0, 0.0, 0.3659], ["Ga", 0.1667, 0.3333, 0.3659], ["Ga", 0.3333, 0.6667, 0.3659], ["Ga", 0.3333, 0.1667, 0.3659], ["Ga", 0.5, 0.5, 0.3659], ["Ga", 0.6667, 0.8333, 0.3659], ["Ga", 0.5, 0.0, 0.3659], ["Ga", 0.6667, 0.3333, 0.3659], ["Ga", 0.8333, 0.6667, 0.3659], ["Ga", 0.8333, 0.1667, 0.3659], ["N", 0.1667, 0.6667, 0.3526], ["N", 0.3333, 1.0, 0.3526], ["N", 0.1667, 0.1667, 0.3526], ["N", 0.3333, 0.5, 0.3526], ["N", 0.5, 0.8333, 0.3526], ["N", 0.5, 0.3333, 0.3526], ["N", 0.6667, 0.6667, 0.3526], ["N", 0.8333, 1.0, 0.3526], ["N", 0.6667, 0.1667, 0.3526], ["N", 0.8333, 0.5, 0.3526], ["N", 0.0, 0.8333, 0.3526], ["N", 1.0, 0.3333, 0.3526], ["H", 0.3333, 1.0, 0.3315], ["H", 0.1667, 0.1667, 0.3315], ["H", 0.3333, 0.5, 0.3315], ["H", 0.5, 0.8333, 0.3315], ["H", 0.6667, 0.6667, 0.3315], ["H", 0.6667, 0.1667, 0.3315], ["H", 0.8333, 0.5, 0.3315], ["H", 0.0, 0.8333, 0.3315], ["H", 1.0, 0.3333, 0.3315], ["Ga", 0.9958, 0.4972, 0.0015], ["Ga", 0.1643, 0.8302, 1.0], ["Ga", 0.9895, 0.9957, 0.0031], ["Ga", 0.1686, 0.3399, 0.9988], ["Ga", 0.3414, 0.6676, 0.0014], ["Ga", 0.3384, 0.1597, 0.9978], ["Ga", 0.4972, 0.4954, 0.0006], ["Ga", 0.6732, 0.8319, 0.9996], ["Ga", 0.5024, 0.998, 0.0017], ["Ga", 0.6678, 0.3323, 0.0024], ["Ga", 0.8285, 0.6625, 0.9986], ["Ga", 0.8337, 0.1664, 0.9969], ["N", 0.1684, 0.6646, 0.0119], ["N", 0.3313, 0.9943, 0.0135], ["N", 0.1678, 0.1655, 0.0086], ["N", 0.3326, 0.497, 0.0147], ["N", 0.5056, 0.8339, 0.0138], ["N", 0.4965, 0.3279, 0.0129], ["N", 0.6638, 0.6593, 0.0132], ["N", 0.8339, 0.0052, 0.0152], ["N", 0.6675, 0.1657, 0.0136], ["N", 0.8339, 0.5015, 0.0149], ["N", 0.9957, 0.8307, 0.0124], ["N", 0.0013, 0.3329, 0.0125], ["Ga", 0.1671, 0.6663, 0.0535], ["Ga", 0.3333, 0.9995, 0.0538], ["Ga", 0.1678, 0.1675, 0.053], ["Ga", 0.3334, 0.4995, 0.0543], ["Ga", 0.5016, 0.8337, 0.054], ["Ga", 0.4995, 0.3328, 0.0536], ["Ga", 0.6665, 0.6659, 0.0535], ["Ga", 0.8326, 0.0011, 0.0545], ["Ga", 0.6678, 0.1665, 0.0538], ["Ga", 0.8334, 0.5007, 0.0545], ["Ga", 0.9987, 0.8319, 0.0537], ["Ga", 0.9995, 0.3321, 0.0532], ["N", 0.0, 0.5, 0.067], ["N", 0.1667, 0.8333, 0.067], ["N", 0.0, 0.0, 0.067], ["N", 0.1667, 0.3333, 0.067], ["N", 0.3333, 0.6667, 0.067], ["N", 0.3333, 0.1667, 0.067], ["N", 0.5, 0.5, 0.067], ["N", 0.6667, 0.8333, 0.067], ["N", 0.5, 0.0, 0.067], ["N", 0.6667, 0.3333, 0.067], ["N", 0.8333, 0.6667, 0.067], ["N", 0.8333, 0.1667, 0.067], ["Ga", 0.0, 0.5, 0.1076], ["Ga", 0.1667, 0.8333, 0.1076], ["Ga", 0.0, 0.0, 0.1076], ["Ga", 0.1667, 0.3333, 0.1076], ["Ga", 0.3333, 0.6667, 0.1076], ["Ga", 0.3333, 0.1667, 0.1076], ["Ga", 0.5, 0.5, 0.1076], ["Ga", 0.6667, 0.8333, 0.1076], ["Ga", 0.5, 0.0, 0.1076], ["Ga", 0.6667, 0.3333, 0.1076], ["Ga", 0.8333, 0.6667, 0.1076], ["Ga", 0.8333, 0.1667, 0.1076], ["N", 0.1667, 0.6667, 0.1208], ["N", 0.3333, 1.0, 0.1208], ["N", 0.1667, 0.1667, 0.1208], ["N", 0.3333, 0.5, 0.1208], ["N", 0.5, 0.8333, 0.1208], ["N", 0.5, 0.3333, 0.1208], ["N", 0.6667, 0.6667, 0.1208], ["N", 0.8333, 1.0, 0.1208], ["N", 0.6667, 0.1667, 0.1208], ["N", 0.8333, 0.5, 0.1208], ["N", 0.0, 0.8333, 0.1208], ["N", 1.0, 0.3333, 0.1208], ["Ga", 0.1667, 0.6667, 0.1613], ["Ga", 0.3333, 1.0, 0.1613], ["Ga", 0.1667, 0.1667, 0.1613], ["Ga", 0.3333, 0.5, 0.1613], ["Ga", 0.5, 0.8333, 0.1613], ["Ga", 0.5, 0.3333, 0.1613], ["Ga", 0.6667, 0.6667, 0.1613], ["Ga", 0.8333, 1.0, 0.1613], ["Ga", 0.6667, 0.1667, 0.1613], ["Ga", 0.8333, 0.5, 0.1613], ["Ga", 0.0, 0.8333, 0.1613], ["Ga", 1.0, 0.3333, 0.1613], ["N", 0.0, 0.5, 0.1746], ["N", 0.1667, 0.8333, 0.1746], ["N", 0.0, 0.0, 0.1746], ["N", 0.1667, 0.3333, 0.1746], ["N", 0.3333, 0.6667, 0.1746], ["N", 0.3333, 0.1667, 0.1746], ["N", 0.5, 0.5, 0.1746], ["N", 0.6667, 0.8333, 0.1746], ["N", 0.5, 0.0, 0.1746], ["N", 0.6667, 0.3333, 0.1746], ["N", 0.8333, 0.6667, 0.1746], ["N", 0.8333, 0.1667, 0.1746], ["Ga", 0.0, 0.5, 0.2151], ["Ga", 0.1667, 0.8333, 0.2151], ["Ga", 0.0, 0.0, 0.2151], ["Ga", 0.1667, 0.3333, 0.2151], ["Ga", 0.3333, 0.6667, 0.2151], ["Ga", 0.3333, 0.1667, 0.2151], ["Ga", 0.5, 0.5, 0.2151], ["Ga", 0.6667, 0.8333, 0.2151], ["Ga", 0.5, 0.0, 0.2151], ["Ga", 0.6667, 0.3333, 0.2151], ["Ga", 0.8333, 0.6667, 0.2151], ["Ga", 0.8333, 0.1667, 0.2151], ["N", 0.1667, 0.6667, 0.2284], ["N", 0.3333, 1.0, 0.2284], ["N", 0.1667, 0.1667, 0.2284], ["N", 0.3333, 0.5, 0.2284], ["N", 0.5, 0.8333, 0.2284], ["N", 0.5, 0.3333, 0.2284], ["N", 0.6667, 0.6667, 0.2284], ["N", 0.8333, 1.0, 0.2284], ["N", 0.6667, 0.1667, 0.2284], ["N", 0.8333, 0.5, 0.2284], ["N", 0.0, 0.8333, 0.2284], ["N", 1.0, 0.3333, 0.2284], ["H", 0.3333, 1.0, 0.2495], ["H", 0.1667, 0.1667, 0.2495], ["H", 0.3333, 0.5, 0.2495], ["H", 0.5, 0.8333, 0.2495], ["H", 0.6667, 0.6667, 0.2495], ["H", 0.6667, 0.1667, 0.2495], ["H", 0.8333, 0.5, 0.2495], ["H", 0.0, 0.8333, 0.2495], ["H", 1.0, 0.3333, 0.2495], ["O", 0.9803, 0.8654, 0.8562], ["O", 0.9036, 0.4528, 0.7188], ["Mg", 0.4078, 0.5987, 0.8819], ["O", 0.2197, 0.0304, 0.7827], ["P", 0.8693, 0.9022, 0.8489], ["Mg", 0.5335, 0.8773, 0.7524], ["O", 0.2175, 0.5251, 0.862], ["O", 0.1856, 0.3919, 0.6197], ["O", 0.4987, 0.4983, 0.8645], ["O", 0.0675, 0.7987, 0.9125], ["Mg", 0.0276, 0.5287, 0.6856], ["Mg", 0.0023, 0.5345, 0.7864], ["Mg", 0.0635, 0.0215, 0.7571], ["O", 0.1819, 0.8752, 0.619], ["O", 0.5436, 0.1484, 0.9226], ["Mg", 0.9734, 0.7531, 0.6459], ["O", 0.6134, 0.8884, 0.9117], ["P", 0.1684, 0.8008, 0.9333], ["P", 0.3089, 0.1924, 0.7856], ["Mg", 0.6575, 0.3659, 0.7946], ["O", 0.3146, 0.2487, 0.8141], ["P", 0.3254, 0.6318, 0.7953], ["O", 0.3179, 0.9368, 0.926], ["Mg", 0.8862, 0.7025, 0.8081], ["Mg", 0.5562, 0.5817, 0.717], ["Mg", 0.9549, 0.7045, 0.8806], ["O", 0.6005, 0.3369, 0.8714], ["P", 0.1505, 0.7785, 0.7302], ["O", 0.3283, 0.9955, 0.6611], ["O", 0.8228, 0.5345, 0.7812], ["O", 0.7231, 0.9477, 0.6949], ["O", 0.8623, 0.962, 0.7441], ["P", 0.4381, 0.0587, 0.9435], ["Mg", 0.3071, 0.6009, 0.7278], ["O", 0.8284, 0.6176, 0.961], ["O", 0.7247, 0.6934, 0.7419], ["O", 0.7644, 0.7859, 0.829], ["O", 0.6779, 0.3278, 0.6204], ["Mg", 0.2731, 0.2814, 0.7271], ["O", 0.7643, 0.595, 0.8679], ["O", 0.4928, 0.4949, 0.6187], ["O", 0.1996, 0.4145, 0.9607], ["O", 0.0217, 0.9392, 0.664], ["P", 0.652, 0.9137, 0.8816], ["O", 0.4215, 0.0239, 0.82], ["O", 0.9029, 0.8371, 0.7788], ["P", 0.5614, 0.0602, 0.8078], ["P", 0.1811, 0.5253, 0.6302], ["Mg", 0.6436, 0.6637, 0.6362], ["O", 0.644, 0.8257, 0.6185], ["O", 0.4297, 0.594, 0.8089], ["O", 0.9191, 0.5906, 0.6661], ["O", 0.9615, 0.347, 0.8495], ["O", 0.9611, 0.3689, 0.762], ["P", 0.5898, 0.8095, 0.6907], ["Mg", 0.0844, 0.472, 0.9353], ["O", 0.5355, 0.7933, 0.864], ["Mg", 0.8114, 0.5617, 0.7397], ["O", 0.3439, 0.1397, 0.6183], ["P", 0.5462, 0.3292, 0.6957], ["O", 0.6388, 0.2707, 0.6856], ["O", 0.4837, 0.8301, 0.6729], ["O", 0.9439, 0.1197, 0.6609], ["O", 0.2181, 0.7988, 0.7583], ["Mg", 0.9164, 0.0701, 0.7108], ["O", 0.6983, 0.0636, 0.873], ["O", 0.369, 0.6721, 0.7649], ["O", 0.1968, 0.1841, 0.6578], ["O", 0.5012, 0.9902, 0.9627], ["O", 0.6167, 0.46, 0.8262], ["P", 0.3243, 0.9988, 0.6297], ["O", 0.638, 0.9861, 0.8189], ["O", 0.2277, 0.2356, 0.7656], ["O", 0.356, 0.5314, 0.92], ["O", 0.7418, 0.8525, 0.9658], ["O", 0.6277, 0.4504, 0.7162], ["O", 0.687, 0.355, 0.9645], ["O", 0.8138, 0.4598, 0.9205], ["O", 0.6161, 0.6977, 0.6777], ["O", 0.6992, 0.085, 0.6544], ["Mg", 0.6816, 0.2863, 0.9001], ["O", 0.0387, 0.5871, 0.8678], ["O", 0.4513, 0.4679, 0.9626], ["Mg", 0.2511, 0.8798, 0.7976], ["O", 0.1872, 0.6753, 0.9327], ["O", 0.8988, 0.3213, 0.6617], ["O", 0.6594, 0.8248, 0.7755], ["O", 0.9963, 0.7233, 0.7307], ["O", 0.1964, 0.685, 0.7119], ["O", 0.8773, 0.1883, 0.6165], ["O", 0.3761, 0.1316, 0.9608], ["Mg", 0.1735, 0.6562, 0.836], ["P", 0.7823, 0.8247, 0.7607], ["P", 0.0503, 0.0727, 0.6488], ["O", 0.8346, 0.1603, 0.9603], ["O", 0.1374, 0.835, 0.9626], ["P", 0.8167, 0.4789, 0.9515], ["O", 0.0279, 0.0501, 0.6181], ["O", 0.2212, 0.9153, 0.7129], ["O", 0.0491, 0.5195, 0.6173], ["P", 0.851, 0.1849, 0.6471], ["O", 0.3951, 0.6632, 0.9648], ["O", 0.3555, 0.4681, 0.7178], ["Mg", 0.5101, 0.1355, 0.7466], ["O", 0.8248, 0.6995, 0.6196], ["O", 0.8528, 0.2056, 0.7199], ["O", 0.3482, 0.762, 0.8116], ["O", 0.5164, 0.7503, 0.7188], ["P", 0.6265, 0.4736, 0.8589], ["O", 0.7088, 0.2808, 0.7477], ["O", 0.9146, 0.0458, 0.8375], ["Mg", 0.7062, 0.98, 0.9455], ["Mg", 0.2079, 0.0551, 0.6909], ["Mg", 0.6757, 0.1169, 0.6974], ["Mg", 0.7719, 0.4095, 0.6537], ["P", 0.8586, 0.3256, 0.7382], ["O", 0.5144, 0.9993, 0.7205], ["O", 0.5071, 0.3855, 0.6706], ["O", 0.7847, 0.8899, 0.8774], ["P", 0.0574, 0.455, 0.8707], ["O", 0.4444, 0.9788, 0.6173], ["O", 0.5311, 0.0204, 0.7762], ["O", 0.1727, 0.5222, 0.7994], ["O", 0.1066, 0.1073, 0.7169], ["O", 0.0308, 0.3945, 0.8995], ["Mg", 0.8132, 0.1536, 0.8389], ["O", 0.3127, 0.6575, 0.6182], ["O", 0.6767, 0.2156, 0.8117], ["P", 0.358, 0.5229, 0.9509], ["O", 0.9527, 0.4791, 0.9628], ["O", 0.0709, 0.7107, 0.811], ["O", 0.4106, 0.2136, 0.7105], ["Mg", 0.4208, 0.4334, 0.8268], ["Mg", 0.5546, 0.9087, 0.6368], ["Mg", 0.3778, 0.3315, 0.6404], ["O", 0.4605, 0.2456, 0.7742], ["Mg", 0.5939, 0.7931, 0.8197], ["Mg", 0.3676, 0.8923, 0.6941], ["O", 0.1803, 0.5351, 0.6612]]}, "structure_after_r2scan": {"lattice_angstrom": [[9.567, 5.524, 0.0], [-9.567, 5.524, 0.0], [0.0, 0.0, 48.292]], "sites_fractional": [["Ga", 0.0021, 0.5028, 0.5803], ["Ga", 0.1655, 0.8358, 0.5793], ["Ga", 0.0014, 0.0053, 0.5808], ["Ga", 0.1688, 0.342, 0.5812], ["Ga", 0.3348, 0.6689, 0.5799], ["Ga", 0.3373, 0.1689, 0.5793], ["Ga", 0.4997, 0.501, 0.5818], ["Ga", 0.6664, 0.8325, 0.5818], ["Ga", 0.4973, 0.0026, 0.5783], ["Ga", 0.67, 0.3376, 0.5845], ["Ga", 0.83, 0.67, 0.583], ["Ga", 0.8348, 0.1698, 0.5795], ["N", 0.1684, 0.672, 0.5672], ["N", 0.3313, 0.0014, 0.5663], ["N", 0.1705, 0.1738, 0.5688], ["N", 0.3346, 0.5033, 0.5669], ["N", 0.4998, 0.8365, 0.5677], ["N", 0.5026, 0.3344, 0.5681], ["N", 0.6652, 0.6672, 0.5674], ["N", 0.834, 0.0012, 0.5681], ["N", 0.6667, 0.1674, 0.5681], ["N", 0.8366, 0.5057, 0.5689], ["N", 0.0002, 0.8381, 0.5684], ["N", 0.0014, 0.3359, 0.567], ["Ga", 0.1669, 0.6671, 0.5269], ["Ga", 0.3328, 0.0001, 0.5262], ["Ga", 0.1673, 0.1682, 0.5275], ["Ga", 0.3342, 0.5002, 0.5271], ["Ga", 0.5003, 0.8333, 0.5272], ["Ga", 0.5015, 0.3344, 0.5278], ["Ga", 0.6665, 0.6664, 0.5276], ["Ga", 0.8329, 0.9994, 0.5275], ["Ga", 0.6671, 0.1679, 0.5274], ["Ga", 0.8333, 0.5009, 0.5282], ["Ga", 0.9989, 0.8331, 0.5276], ["Ga", 0.0007, 0.334, 0.5269], ["N", 0.0, 0.5, 0.514], ["N", 0.1667, 0.8333, 0.514], ["N", 0.0, 0.0, 0.514], ["N", 0.1667, 0.3333, 0.514], ["N", 0.3333, 0.6667, 0.514], ["N", 0.3333, 0.1667, 0.514], ["N", 0.5, 0.5, 0.514], ["N", 0.6667, 0.8333, 0.514], ["N", 0.5, 0.0, 0.514], ["N", 0.6667, 0.3333, 0.514], ["N", 0.8333, 0.6667, 0.514], ["N", 0.8333, 0.1667, 0.514], ["Ga", 0.0, 0.5, 0.4734], ["Ga", 0.1667, 0.8333, 0.4734], ["Ga", 0.0, 0.0, 0.4734], ["Ga", 0.1667, 0.3333, 0.4734], ["Ga", 0.3333, 0.6667, 0.4734], ["Ga", 0.3333, 0.1667, 0.4734], ["Ga", 0.5, 0.5, 0.4734], ["Ga", 0.6667, 0.8333, 0.4734], ["Ga", 0.5, 0.0, 0.4734], ["Ga", 0.6667, 0.3333, 0.4734], ["Ga", 0.8333, 0.6667, 0.4734], ["Ga", 0.8333, 0.1667, 0.4734], ["N", 0.1667, 0.6667, 0.4602], ["N", 0.3333, 1.0, 0.4602], ["N", 0.1667, 0.1667, 0.4602], ["N", 0.3333, 0.5, 0.4602], ["N", 0.5, 0.8333, 0.4602], ["N", 0.5, 0.3333, 0.4602], ["N", 0.6667, 0.6667, 0.4602], ["N", 0.8333, 1.0, 0.4602], ["N", 0.6667, 0.1667, 0.4602], ["N", 0.8333, 0.5, 0.4602], ["N", 0.0, 0.8333, 0.4602], ["N", 1.0, 0.3333, 0.4602], ["Ga", 0.1667, 0.6667, 0.4197], ["Ga", 0.3333, 1.0, 0.4197], ["Ga", 0.1667, 0.1667, 0.4197], ["Ga", 0.3333, 0.5, 0.4197], ["Ga", 0.5, 0.8333, 0.4197], ["Ga", 0.5, 0.3333, 0.4197], ["Ga", 0.6667, 0.6667, 0.4197], ["Ga", 0.8333, 1.0, 0.4197], ["Ga", 0.6667, 0.1667, 0.4197], ["Ga", 0.8333, 0.5, 0.4197], ["Ga", 0.0, 0.8333, 0.4197], ["Ga", 1.0, 0.3333, 0.4197], ["N", 0.0, 0.5, 0.4064], ["N", 0.1667, 0.8333, 0.4064], ["N", 0.0, 0.0, 0.4064], ["N", 0.1667, 0.3333, 0.4064], ["N", 0.3333, 0.6667, 0.4064], ["N", 0.3333, 0.1667, 0.4064], ["N", 0.5, 0.5, 0.4064], ["N", 0.6667, 0.8333, 0.4064], ["N", 0.5, 0.0, 0.4064], ["N", 0.6667, 0.3333, 0.4064], ["N", 0.8333, 0.6667, 0.4064], ["N", 0.8333, 0.1667, 0.4064], ["Ga", 0.0, 0.5, 0.3659], ["Ga", 0.1667, 0.8333, 0.3659], ["Ga", 0.0, 0.0, 0.3659], ["Ga", 0.1667, 0.3333, 0.3659], ["Ga", 0.3333, 0.6667, 0.3659], ["Ga", 0.3333, 0.1667, 0.3659], ["Ga", 0.5, 0.5, 0.3659], ["Ga", 0.6667, 0.8333, 0.3659], ["Ga", 0.5, 0.0, 0.3659], ["Ga", 0.6667, 0.3333, 0.3659], ["Ga", 0.8333, 0.6667, 0.3659], ["Ga", 0.8333, 0.1667, 0.3659], ["N", 0.1667, 0.6667, 0.3526], ["N", 0.3333, 1.0, 0.3526], ["N", 0.1667, 0.1667, 0.3526], ["N", 0.3333, 0.5, 0.3526], ["N", 0.5, 0.8333, 0.3526], ["N", 0.5, 0.3333, 0.3526], ["N", 0.6667, 0.6667, 0.3526], ["N", 0.8333, 1.0, 0.3526], ["N", 0.6667, 0.1667, 0.3526], ["N", 0.8333, 0.5, 0.3526], ["N", 0.0, 0.8333, 0.3526], ["N", 1.0, 0.3333, 0.3526], ["H", 0.3333, 1.0, 0.3315], ["H", 0.1667, 0.1667, 0.3315], ["H", 0.3333, 0.5, 0.3315], ["H", 0.5, 0.8333, 0.3315], ["H", 0.6667, 0.6667, 0.3315], ["H", 0.6667, 0.1667, 0.3315], ["H", 0.8333, 0.5, 0.3315], ["H", 0.0, 0.8333, 0.3315], ["H", 1.0, 0.3333, 0.3315], ["Ga", 0.9952, 0.4976, 0.0016], ["Ga", 0.1627, 0.8305, 0.9999], ["Ga", 0.9746, 0.9836, 0.9986], ["Ga", 0.1659, 0.3369, 0.9987], ["Ga", 0.3427, 0.6671, 0.0008], ["Ga", 0.3321, 0.1578, 0.9977], ["Ga", 0.495, 0.4929, 0.001], ["Ga", 0.6836, 0.8368, 0.0009], ["Ga", 0.5002, 0.998, 0.0011], ["Ga", 0.6655, 0.3314, 0.0026], ["Ga", 0.8307, 0.6644, 0.9979], ["Ga", 0.8339, 0.1656, 0.9981], ["N", 0.17, 0.6651, 0.0116], ["N", 0.3298, 0.9943, 0.0136], ["N", 0.16, 0.16, 0.008], ["N", 0.3312, 0.4958, 0.0147], ["N", 0.5092, 0.8348, 0.0127], ["N", 0.4939, 0.3258, 0.0131], ["N", 0.6634, 0.6591, 0.0127], ["N", 0.8329, 0.0073, 0.0167], ["N", 0.6664, 0.165, 0.0133], ["N", 0.8324, 0.501, 0.0147], ["N", 0.9955, 0.8291, 0.0129], ["N", 0.0009, 0.3341, 0.0128], ["Ga", 0.1673, 0.6667, 0.0532], ["Ga", 0.3329, 0.9995, 0.0537], ["Ga", 0.1651, 0.1653, 0.0519], ["Ga", 0.3328, 0.4992, 0.0542], ["Ga", 0.5023, 0.8341, 0.0535], ["Ga", 0.4988, 0.332, 0.0536], ["Ga", 0.6667, 0.6656, 0.0534], ["Ga", 0.8337, 0.0016, 0.0551], ["Ga", 0.6677, 0.166, 0.0536], ["Ga", 0.8334, 0.501, 0.0543], ["Ga", 0.9987, 0.8327, 0.0532], ["Ga", 0.9997, 0.3324, 0.0533], ["N", 0.0, 0.5, 0.067], ["N", 0.1667, 0.8333, 0.067], ["N", 0.0, 0.0, 0.067], ["N", 0.1667, 0.3333, 0.067], ["N", 0.3333, 0.6667, 0.067], ["N", 0.3333, 0.1667, 0.067], ["N", 0.5, 0.5, 0.067], ["N", 0.6667, 0.8333, 0.067], ["N", 0.5, 0.0, 0.067], ["N", 0.6667, 0.3333, 0.067], ["N", 0.8333, 0.6667, 0.067], ["N", 0.8333, 0.1667, 0.067], ["Ga", 0.0, 0.5, 0.1076], ["Ga", 0.1667, 0.8333, 0.1076], ["Ga", 0.0, 0.0, 0.1076], ["Ga", 0.1667, 0.3333, 0.1076], ["Ga", 0.3333, 0.6667, 0.1076], ["Ga", 0.3333, 0.1667, 0.1076], ["Ga", 0.5, 0.5, 0.1076], ["Ga", 0.6667, 0.8333, 0.1076], ["Ga", 0.5, 0.0, 0.1076], ["Ga", 0.6667, 0.3333, 0.1076], ["Ga", 0.8333, 0.6667, 0.1076], ["Ga", 0.8333, 0.1667, 0.1076], ["N", 0.1667, 0.6667, 0.1208], ["N", 0.3333, 1.0, 0.1208], ["N", 0.1667, 0.1667, 0.1208], ["N", 0.3333, 0.5, 0.1208], ["N", 0.5, 0.8333, 0.1208], ["N", 0.5, 0.3333, 0.1208], ["N", 0.6667, 0.6667, 0.1208], ["N", 0.8333, 1.0, 0.1208], ["N", 0.6667, 0.1667, 0.1208], ["N", 0.8333, 0.5, 0.1208], ["N", 0.0, 0.8333, 0.1208], ["N", 1.0, 0.3333, 0.1208], ["Ga", 0.1667, 0.6667, 0.1613], ["Ga", 0.3333, 1.0, 0.1613], ["Ga", 0.1667, 0.1667, 0.1613], ["Ga", 0.3333, 0.5, 0.1613], ["Ga", 0.5, 0.8333, 0.1613], ["Ga", 0.5, 0.3333, 0.1613], ["Ga", 0.6667, 0.6667, 0.1613], ["Ga", 0.8333, 1.0, 0.1613], ["Ga", 0.6667, 0.1667, 0.1613], ["Ga", 0.8333, 0.5, 0.1613], ["Ga", 0.0, 0.8333, 0.1613], ["Ga", 1.0, 0.3333, 0.1613], ["N", 0.0, 0.5, 0.1746], ["N", 0.1667, 0.8333, 0.1746], ["N", 0.0, 0.0, 0.1746], ["N", 0.1667, 0.3333, 0.1746], ["N", 0.3333, 0.6667, 0.1746], ["N", 0.3333, 0.1667, 0.1746], ["N", 0.5, 0.5, 0.1746], ["N", 0.6667, 0.8333, 0.1746], ["N", 0.5, 0.0, 0.1746], ["N", 0.6667, 0.3333, 0.1746], ["N", 0.8333, 0.6667, 0.1746], ["N", 0.8333, 0.1667, 0.1746], ["Ga", 0.0, 0.5, 0.2151], ["Ga", 0.1667, 0.8333, 0.2151], ["Ga", 0.0, 0.0, 0.2151], ["Ga", 0.1667, 0.3333, 0.2151], ["Ga", 0.3333, 0.6667, 0.2151], ["Ga", 0.3333, 0.1667, 0.2151], ["Ga", 0.5, 0.5, 0.2151], ["Ga", 0.6667, 0.8333, 0.2151], ["Ga", 0.5, 0.0, 0.2151], ["Ga", 0.6667, 0.3333, 0.2151], ["Ga", 0.8333, 0.6667, 0.2151], ["Ga", 0.8333, 0.1667, 0.2151], ["N", 0.1667, 0.6667, 0.2284], ["N", 0.3333, 1.0, 0.2284], ["N", 0.1667, 0.1667, 0.2284], ["N", 0.3333, 0.5, 0.2284], ["N", 0.5, 0.8333, 0.2284], ["N", 0.5, 0.3333, 0.2284], ["N", 0.6667, 0.6667, 0.2284], ["N", 0.8333, 1.0, 0.2284], ["N", 0.6667, 0.1667, 0.2284], ["N", 0.8333, 0.5, 0.2284], ["N", 0.0, 0.8333, 0.2284], ["N", 1.0, 0.3333, 0.2284], ["H", 0.3333, 1.0, 0.2495], ["H", 0.1667, 0.1667, 0.2495], ["H", 0.3333, 0.5, 0.2495], ["H", 0.5, 0.8333, 0.2495], ["H", 0.6667, 0.6667, 0.2495], ["H", 0.6667, 0.1667, 0.2495], ["H", 0.8333, 0.5, 0.2495], ["H", 0.0, 0.8333, 0.2495], ["H", 1.0, 0.3333, 0.2495], ["O", 0.9875, 0.8448, 0.8526], ["O", 0.8984, 0.4465, 0.7178], ["Mg", 0.4113, 0.5769, 0.8814], ["O", 0.231, 0.015, 0.7815], ["P", 0.8766, 0.8851, 0.8479], ["Mg", 0.545, 0.8726, 0.7532], ["O", 0.2208, 0.504, 0.8624], ["O", 0.1906, 0.3878, 0.6199], ["O", 0.5027, 0.4808, 0.863], ["O", 0.0512, 0.7808, 0.9128], ["Mg", 0.0244, 0.5209, 0.6844], ["Mg", 0.0277, 0.5553, 0.782], ["Mg", 0.0683, 0.0123, 0.7571], ["O", 0.1811, 0.8707, 0.6194], ["O", 0.5285, 0.1451, 0.9229], ["Mg", 0.9701, 0.749, 0.6464], ["O", 0.6567, 0.8726, 0.9158], ["P", 0.1578, 0.7946, 0.9335], ["P", 0.3148, 0.177, 0.7856], ["Mg", 0.6755, 0.3592, 0.7929], ["O", 0.3157, 0.2272, 0.8145], ["P", 0.3331, 0.6246, 0.7953], ["O", 0.3007, 0.9353, 0.9256], ["Mg", 0.8955, 0.6944, 0.8086], ["Mg", 0.5538, 0.5756, 0.7182], ["Mg", 0.9601, 0.6879, 0.8784], ["O", 0.6045, 0.3211, 0.8697], ["P", 0.1362, 0.7621, 0.7292], ["O", 0.3228, 0.987, 0.662], ["O", 0.8366, 0.5348, 0.7798], ["O", 0.7239, 0.9429, 0.6954], ["O", 0.8631, 0.9534, 0.7446], ["P", 0.4216, 0.0553, 0.9435], ["Mg", 0.3031, 0.5955, 0.7288], ["O", 0.8187, 0.6068, 0.9608], ["O", 0.7233, 0.6849, 0.7431], ["O", 0.7655, 0.7719, 0.8285], ["O", 0.6814, 0.3232, 0.6202], ["Mg", 0.2715, 0.2749, 0.7281], ["O", 0.7696, 0.5781, 0.8657], ["O", 0.4934, 0.4926, 0.619], ["O", 0.2013, 0.4162, 0.9609], ["O", 0.0207, 0.9345, 0.6647], ["P", 0.672, 0.893, 0.8847], ["O", 0.4258, 0.0147, 0.8219], ["O", 0.9095, 0.8293, 0.7788], ["P", 0.5649, 0.0503, 0.8094], ["P", 0.1836, 0.5207, 0.6303], ["Mg", 0.6434, 0.6613, 0.6367], ["O", 0.6417, 0.8224, 0.6188], ["O", 0.4356, 0.5807, 0.8074], ["O", 0.917, 0.5824, 0.6646], ["O", 0.9641, 0.326, 0.8516], ["O", 0.9809, 0.3784, 0.7594], ["P", 0.5901, 0.8053, 0.6912], ["Mg", 0.0842, 0.4717, 0.9357], ["O", 0.5476, 0.7745, 0.8688], ["Mg", 0.8115, 0.558, 0.7388], ["O", 0.3423, 0.1353, 0.6192], ["P", 0.5419, 0.3221, 0.6958], ["O", 0.6344, 0.2625, 0.6861], ["O", 0.4837, 0.8279, 0.6739], ["O", 0.9434, 0.1151, 0.6612], ["O", 0.1664, 0.7419, 0.759], ["Mg", 0.9167, 0.0637, 0.7117], ["O", 0.7129, 0.0413, 0.8764], ["O", 0.3755, 0.6757, 0.7653], ["O", 0.1957, 0.1803, 0.6589], ["O", 0.4758, 0.9829, 0.9632], ["O", 0.6201, 0.4443, 0.8245], ["P", 0.3224, 0.9944, 0.6305], ["O", 0.6396, 0.9757, 0.8215], ["O", 0.2299, 0.2194, 0.7663], ["O", 0.3613, 0.5265, 0.9202], ["O", 0.8224, 0.8734, 0.9722], ["O", 0.6226, 0.4414, 0.7167], ["O", 0.6843, 0.3447, 0.9647], ["O", 0.8105, 0.4488, 0.9207], ["O", 0.6149, 0.6934, 0.6778], ["O", 0.6999, 0.081, 0.6547], ["Mg", 0.6744, 0.2771, 0.901], ["O", 0.0443, 0.5683, 0.8689], ["O", 0.4514, 0.4629, 0.9631], ["Mg", 0.2565, 0.8705, 0.8009], ["O", 0.1866, 0.675, 0.9339], ["O", 0.8986, 0.3168, 0.662], ["O", 0.6663, 0.8195, 0.7771], ["O", 0.9865, 0.7198, 0.7239], ["O", 0.1946, 0.6808, 0.7103], ["O", 0.8789, 0.1845, 0.6168], ["O", 0.3597, 0.1308, 0.9603], ["Mg", 0.1729, 0.6292, 0.8357], ["P", 0.7865, 0.8174, 0.7615], ["P", 0.0507, 0.0684, 0.6496], ["O", 0.8541, 0.1518, 0.9619], ["O", 0.1245, 0.8278, 0.9628], ["P", 0.8121, 0.4705, 0.9516], ["O", 0.0296, 0.046, 0.6188], ["O", 0.229, 0.9136, 0.7179], ["O", 0.0516, 0.5129, 0.6173], ["P", 0.8517, 0.1809, 0.6474], ["O", 0.4028, 0.6615, 0.9648], ["O", 0.3532, 0.4628, 0.7197], ["Mg", 0.5192, 0.1279, 0.7486], ["O", 0.8242, 0.7, 0.6196], ["O", 0.8559, 0.2021, 0.7199], ["O", 0.3574, 0.7498, 0.8136], ["O", 0.5172, 0.7448, 0.7193], ["P", 0.6308, 0.4572, 0.8569], ["O", 0.7191, 0.2763, 0.7501], ["O", 0.9213, 0.0304, 0.8377], ["Mg", 0.7898, 0.9799, 0.9435], ["Mg", 0.2087, 0.0468, 0.6925], ["Mg", 0.6778, 0.1127, 0.6977], ["Mg", 0.7663, 0.4012, 0.6542], ["P", 0.866, 0.325, 0.7379], ["O", 0.5202, 0.9952, 0.7218], ["O", 0.5073, 0.3815, 0.6705], ["O", 0.8028, 0.8697, 0.8777], ["P", 0.0621, 0.4361, 0.8719], ["O", 0.4434, 0.9754, 0.6182], ["O", 0.5317, 0.0061, 0.7779], ["O", 0.1798, 0.516, 0.7986], ["O", 0.106, 0.1, 0.7175], ["O", 0.0389, 0.3806, 0.9012], ["Mg", 0.8177, 0.1348, 0.8413], ["O", 0.3146, 0.6539, 0.6184], ["O", 0.6799, 0.205, 0.812], ["P", 0.3602, 0.5193, 0.951], ["O", 0.9494, 0.4741, 0.9631], ["O", 0.0792, 0.7013, 0.813], ["O", 0.4052, 0.2068, 0.7099], ["Mg", 0.4234, 0.4165, 0.8252], ["Mg", 0.5532, 0.9049, 0.6377], ["Mg", 0.3705, 0.3343, 0.6417], ["O", 0.4671, 0.2375, 0.7742], ["Mg", 0.5977, 0.7831, 0.8197], ["Mg", 0.3682, 0.8877, 0.6961], ["O", 0.1817, 0.5279, 0.6612]]}, "definitions": "The barrier for holes is the channel's valence edge less the insulator's, and that for electrons is the insulator's conduction edge less the channel's. By our own rule, the glass's valence edge passes over one filled level for every 20 anions, which in oxides usually puts it 0.2 to 0.7 eV under the highest, and with nitrogen can put it further. Its conduction edge passes over up to as many empty levels that are spread over fewer than ten atoms.", "run_times": ["r²SCAN and HSE06 on the channel's crystal (4 atoms): 11 s on 16 vCPUs (Intel Xeon).", "melt, quench and vibrations of the glass with PET-MAD, 6 runs (117 atoms): 2,552 to 2,746 s each on 4 vCPUs (AMD EPYC).", "r²SCAN relaxation of the glass in the DFT code, 6 runs (117 atoms): 123 to 1,277 s each on 16 vCPUs (AMD EPYC, Intel Xeon).", "levels of the glass in the DFT code, once with HSE06 and twice with dielectric-dependent PBE0, 6 runs (117 atoms): 252 to 378 s each on 16 vCPUs (AMD EPYC, Intel Xeon).", "melt and quench of the insulator on the channel with PET-MAD, 10 runs (307 atoms): 865 to 2,162 s each on 16 vCPUs (AMD EPYC, Intel Xeon).", "r²SCAN relaxation of the stack in the DFT code, 10 runs (397 atoms): 474 to 1,137 s each on 16 vCPUs (Intel Xeon)."]}